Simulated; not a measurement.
{"formula": "Li2Ga", "space_group": "Cmcm", "property": "Seebeck coefficient against doping and temperature", "of": {"carriers": "electrons"}, "method": {"name": "Boltzmann equation at a constant relaxation time, on HSE06's bands with spin–orbit coupling, as our own script fitted them to its levels and r²SCAN's", "program": "The DFT code and BoltzTraP2 26.3.1", "known_error": "In our tests on five undoped semimetals at 300 K, it had the wrong sign in two, and missed the measured coefficients by 8 to 79 μV/K, while it gave another, Fe₂VAl, a false gap of about 1 eV. In later tests with the DFT code on ScAs and WSi₂, whose bands overlap by over 1 eV, it had the right signs, and missed their small coefficients by up to 7 μV/K. Our only test on a doped crystal whose bands overlap by over 0.1 eV in r²SCAN was Cu₃SbSe₄, which is really a semiconductor, and there it missed measured coefficients by up to 370 μV/K."}, "notes": ["Each mass is that of one parabolic band with as many electrons and the same conductivity or Seebeck coefficient. Those are of the electrons alone, and count the undoped crystal's own among them.", "The values without an axis are for grains of all orientations side by side.", "While one sign of carrier conducts, the coefficient depends on how the relaxation time changes with energy, and not on its length. The second set of values has scattering in proportion to the density of states, which in doped crystals missed measurements by more, nearly always falling short, and sometimes had the wrong sign. Among undoped semimetals it had the measured sign in CoSi, NbP, NbAs, TaAs and ScAs, but on r²SCAN's bands not in Fe₂VAl.", "Doping only moves the Fermi level in the static crystal's bands, which is crude at 10²¹ per cm³. Phonon drag and polarons are left out, and whether the crystal can be so doped or so heated isn't calculated."], "caution": "Some of these results are doubtful; see the notes after them.", "structure": {"cell": {"a": 4.505, "b": 9.421, "c": 4.315}, "sites": [["Li", "4c", 0, 0.0872, 0.25], ["Li", "4c", 0, 0.7396, 0.25], ["Ga", "4c", 0, 0.4242, 0.25]], "relaxed_in": "r²SCAN", "starting_structure": "a measured one from the Crystallography Open Database"}, "values": {"seebeck_coefficient_microvolt_per_K": null}, "ground_state": {"method": "r²SCAN", "program": "dft", "energy_above_hull_meV_per_atom": 0, "magnetic_order": "none"}, "notes_on_the_results": {"notes": ["The interpolation misses further points by about 28 meV, which is more than our check allows. So the figures are only a guide, and aren't counted as this crystal's values.", "The bands are r²SCAN's, corrected by a fit to HSE06's own levels at 92 k-points. Near the edges the fit misses a point that is left out of it by about 8 meV, on average.", "The bands have an overlap of 3.98 eV, against an overlap of 3.48 eV in r²SCAN with spin–orbit coupling. A narrow gap or an overlap can change much with the method, and these results with it.", "Within 0.3 eV of their bottom, the conduction bands have minima at a point near k = (0.52, 0, 0.5) (2 valleys). Here k is in the reciprocal axes of the conventional cell. Valleys with a barrier of under 15 meV between them count as one.", "BoltzTraP2 interpolated the bands from 734 k-points that symmetry leaves distinct, and misses further points in and around the overlap by about 28 meV.", "If the real crystal has a gap, even HSE06 may leave it too narrow or closed, since the structure was relaxed without one, which can move the bonds that set it.", "The undoped crystal's own electrons and holes change the coefficient by 10 μV/K or more up to 10²¹ per cm³ at 300 K, up to 10²¹ at 600 K and up to 10²¹ at 900 K, and the second set's often at heavier doping and lower temperature too. Those values, of which some even have their sign reversed, hang on the overlap, and on giving electrons and holes the same relaxation time.", "The undoped values hang on the overlap, and the coefficient above all on the assumption that electrons and holes have the same relaxation time. At 300, 600 and 900 K the two sets disagree even in its sign, so the bands alone don't settle it.", "The highest power factor is sought among the dopings of 10¹⁷ to 10²¹ per cm³ that give the coefficient the carriers' own sign, and leave the Fermi level within 0.5 eV of the overlap. At 300 and 600 K it is still rising at one of those limits. At 900 K there is no such doping. At 300 and 600 K its coefficient is under 100 μV/K in size, so the carriers' own conduction of heat would leave a poor thermoelectric."]}, "run_times": {"this_property": ["r²SCAN+SOC single point with band energies, 8 runs (6 atoms, 640 k-points): from 6 s (bands at 24 k-points) to 24 s (bands at 278 k-points) on 16 vCPUs (Intel Xeon), summing to 2.2 min.", "Gaussian-process model of a hybrid's correction to the bands, 4 runs: 1 to 2 s each on 4 vCPUs (AMD EPYC), summing to 7 s.", "HSE06+SOC single point with band energies, 3 runs (6 atoms, 90 k-points, light settings): from 45 s (bands at 28 k-points) to 75 s (bands at 20 k-points) on 16 vCPUs (Intel Xeon), summing to 2.9 min.", "BoltzTraP2, band interpolation and Boltzmann transport (6 atoms, 7 bands, 734 irreducible k-points): 54 s on 4 vCPUs (AMD EPYC).", "BoltzTraP2, band interpolation and search for valleys (6 atoms, 7 bands, 734 irreducible k-points): 31 s on 4 vCPUs (AMD EPYC).", "Together these used 87 vCPU-minutes."]}}